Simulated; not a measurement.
{"formula": "Bi2TeS5", "space_group": "Cmcm", "property": "refractive index and optical absorption", "method": {"name": "r²SCAN with spin–orbit coupling, by independent particles, with the shift that would give HSE06's gap without the coupling, and without excitons, local fields or phonons", "program": "dft", "known_error": "In our tests it missed 15 measured gaps of compounds of Tl, Pb or Bi by 0.4 eV on average, mostly too low, and eight refractive indices were 4% too high."}, "notes": ["Each transition is smeared by 0.1 eV, which limits how well an onset is placed.", "Local fields would lower the index and the absorption most for light polarised perpendicular to its layers. In our tests on four layered semiconductors, that index less the one within the layers was 0.2 to 0.6 too high, so a large birefringence may be half the real one, and a small one many times too small or of the wrong sign.", "The remaining notes are on the crystal's structure and ground state.", "The ground state's two gaps alone don't show whether spin–orbit coupling has inverted the bands.", "Without spin–orbit coupling, the gap in r²SCAN+rVV10 of a compound of Pb, Bi or Po can be far wider than the real one, as it is in PbTe and Bi₂Te₃."], "structure": {"cell": {"a": 5.502, "b": 13.951, "c": 12.69}, "sites": [["Bi", "8f", 0, 0.1678, 0.0675], ["Te", "4c", 0, 0.8341, 0.25], ["S", "4c", 0, 0.2904, 0.25], ["S", "8f", 0, 0.0522, 0.6133], ["S", "8f", 0, 0.3144, 0.5579]], "relaxed_in": "r²SCAN+rVV10", "starting_structure": "a calculated one from the Alexandria database"}, "values": {"refractive_index_at_long_wavelengths": 3.92, "electronic_permittivity": 15.3, "refractive_index_at_589_nm": 3.48, "refractive_index_at_589_nm_by_polarisation": {"along a": 3.63, "along b": 3.35, "along c": 3.84}, "birefringence_at_long_wavelengths": 2.114, "birefringence_at_589_nm": 0.487, "abbe_number": null, "onset_of_direct_absorption_at_1_per_μm_eV": 0.78, "onset_above_band_gap_eV": 0.17, "onset_of_direct_absorption_at_10_per_μm_eV": 0.93, "direct_absorption_at_589_nm_per_μm": 29, "efficiency_of_an_ideal_solar_cell_0.5_μm_thick_by_direct_absorption_percent": 17.8}, "ground_state": {"method": "r²SCAN+rVV10", "program": "dft", "energy_above_hull_meV_per_atom": 122, "magnetic_order": "none"}, "notes_on_the_results": {"notes": ["Every transition is moved up by 0.27 eV, which without the coupling would make the least direct gap 0.77 eV, as in HSE06. The coupling narrows r²SCAN's least direct gap by 0.05 eV, to 0.46 eV, which the shift makes 0.73 eV. It narrows r²SCAN's band gap by 0.05 eV, and the same change turns the 0.67 eV in HSE06 into 0.61 eV.", "Some polarisation reaches 1 per μm at 0.77 eV, and at 1.07 eV all of them do, a spread of 0.30 eV. By axis, it is first reached at 0.77 eV along a, 0.93 eV along b and 0.77 eV along c.", "Up to 8 eV, the mean ε₂, smoothed, has peaks of 13 at 1.1 eV and 12 at 2.5 eV.", "Light of 589 nm lies above the direct gap, so the index there is the real part of a complex one, which we haven't tested and which can change fast with the wavelength. The mean index doesn't rise from 656 nm to 486, where it is 3.57 and 3.23, so it has no Abbe number.", "Sunlight (AM1.5G) offers 61.7 mA/cm² above the band gap of 0.61 eV, of which a film 500 nm thick on a mirror, with no reflection at its front, absorbs 56.6 by direct transitions. With only the radiative loss of a perfect absorber with that gap, a film's efficiency would be 17.8%.", "Without the coupling, by the same functional and shift, absorption would reach 1 per μm at 0.83 eV, which is 0.16 eV above its band gap of 0.67 eV; the spread between polarisations would be 0.33 eV; at 589 nm the absorption would be 22 per μm and the index 3.80; a film's efficiency would be 19.5%.", "The onsets share the error of HSE06's gap. In our tests on 27 semiconductors to which it gave under 1 eV, HSE06 missed the measured gap by 0.2 eV on average."]}, "run_times": {"this_property": ["r²SCAN single point, 2 runs (16 atoms): 19 s (24 k-points) and 22 s (80 k-points) on 4 vCPUs.", "r²SCAN single point with band energies, 2 runs (16 atoms, 48 k-points): 8 s (bands at 23 k-points) and 18 s (bands at 73 k-points) on 16 vCPUs (AMD EPYC).", "r²SCAN single point with band energies, 2 runs (16 atoms, 48 k-points, bands at 10 k-points): 17 to 18 s each on 4 vCPUs (AMD EPYC).", "HSE06 single point with band energies (16 atoms, 40 k-points, bands at 5 k-points): 21 s on 32 vCPUs (AMD EPYC).", "r²SCAN+SOC single point with band energies (16 atoms, 40 k-points, with a search for the band edges over many further k-points): 24 s on 16 vCPUs (AMD EPYC).", "r²SCAN+SOC ground state and band symmetries (16 atoms, 72 k-points): 2.0 min on 16 vCPUs (AMD EPYC).", "r²SCAN+SOC single point with independent-particle optics (16 atoms, 108 k-points, 864-point k-mesh for the optics, 172 empty bands): 32 min on 32 vCPUs (AMD EPYC).", "r²SCAN single point with independent-particle optics (16 atoms, 108 k-points, 864-point k-mesh for the optics, 86 empty bands): 2.5 min on 16 vCPUs (AMD EPYC).", "r²SCAN single point with independent-particle optics (16 atoms, 80 k-points, 86 empty bands): 41 min on 4 vCPUs (AMD EPYC).", "Together these used 21 vCPU-hours."]}}